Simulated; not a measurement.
{"formula": "Rb2BaOs2O7", "space_group": "I4/mmm", "property": "relaxed structure and formation energy", "method": {"name": "r²SCAN", "program": "dft", "known_error": "On oxides and halides in our tests, it missed measured formation enthalpies by 0.07 eV per atom and volumes by 1% on average. Its competing phases and elements may have used any of our builds. Put on one zero, their energies agreed within 0.13 meV per atom in nine of ten, but about one magnetic run in fifty ended in another state."}, "notes": ["A learned potential took the relaxation's first steps, and DFT finished it. No distortion of lower symmetry was looked for, except any that an order of spins or orbitals brings, so the crystal may be unstable against one.", "The values with spin–orbit coupling rest on a further run, with no atom moved and the spins started along c. All the others leave it out.", "The hull is built from a list of measured and predicted phases of these elements, in the same method. Most of those were relaxed by a learned potential and then loosely by DFT, which in a few left the potential's cell as it was.", "In our tests the cohesive energies of 22 transition metals missed by 0.4 eV per atom on average, and a compound carries its elements' errors in proportion.", "A label such as O1 counts that element's sites, in the structure's order.", "The formation energy is relative to bcc Rb, bcc Ba, hcp Os and O₂ molecules.", "Our list of phases has no other structure of this formula, so none was compared.", "Its gap is called direct or indirect in the zone of the magnetic cell, which is twice as large as the crystal's primitive cell and folds its bands.", "With spin–orbit coupling a gap in r²SCAN is usually too narrow, so it needn't be nearer the real one than the gap without.", "The magnetic orders were compared without spin–orbit coupling, which is strong on Os, and can change which is lowest.", "r²SCAN can choose the wrong magnetic order, or give one to a crystal that really has none."], "caution": "Some of these results are doubtful; see the notes after them.", "values": {"formation_energy_eV_per_atom": -1.719, "energy_above_hull_meV_per_atom": 25, "cohesive_energy_eV_per_atom": 5.02, "band_gap_eV": 0.72, "gap_is_direct": false, "least_direct_gap_eV": 0.94, "density_g_per_cm3": 7.6, "volume_Å3_per_atom": 14.57, "magnetic_order": "antiferromagnetic", "kind_of_order_is_decided_in_this_method": true, "net_moment_μB_per_formula_unit": 0.0, "formation_energy_with_spin_orbit_eV_per_atom": -1.724, "band_gap_with_spin_orbit_eV": 0.6, "dimensions_of_bonding": 3, "is_polar": false, "nearest_neighbours_Å": {"Os–O": 1.86, "Ba–O": 2.79, "Rb–O": 2.81}, "neighbours": {"Rb": "9 O (4 at 2.81, 1 at 2.95 and 4 at 3.03 Å)", "Ba": "12 O (4 at 2.79 and 8 at 2.81 Å) [BaO₁₂ cuboctahedron]", "Os": "6 O (1 at 1.86, 4 at 1.98 and 1 at 2.10 Å) [OsO₆ octahedron, uneven bonds]", "O1": "2 Os at 2.10 Å (180° apart) and 4 Ba at 2.79 Å", "O2": "1 Os at 1.86 Å and 5 Rb (4 at 2.81 and 1 at 2.95 Å)", "O3": "2 Os at 1.98 Å (174° apart), 2 Ba at 2.81 Å and 2 Rb at 3.03 Å"}, "shortest_distances_of_other_pairs_Å": {"Ba–Os": 3.49, "Rb–Os": 3.56, "Rb–Rb": 3.82, "Ba–Ba": 3.95, "Os–Os": 3.95}, "lowest_mixture_of_other_formulas": [{"formula": "Rb2OsO4", "space_group": "Cmc2_1", "share_of_atoms": 0.583, "formation_energy_eV_per_atom": -1.563, "structure_is_from": "our own calculations"}, {"formula": "Ba2OsO5", "space_group": "Pnma", "share_of_atoms": 0.25, "formation_energy_eV_per_atom": -2.258, "structure_is_by_analogy": true}, {"formula": "Ba2Os3O9", "space_group": "I23", "share_of_atoms": 0.146, "formation_energy_eV_per_atom": -1.839, "structure_is_by_analogy": true}, {"formula": "Os", "share_of_atoms": 0.021}], "energy_above_that_mixture_meV_per_atom": 25}, "structure": {"cell": {"a": 3.948, "c": 22.432}, "sites": [["Rb", "4e", 0, 0, 0.1919], ["Ba", "2a", 0, 0, 0], ["Os", "4e", 0, 0, 0.4063], ["O", "2b", 0, 0, 0.5], ["O", "4e", 0, 0, 0.3235], ["O", "8g", 0, 0.5, 0.0892]], "relaxed_in": "r²SCAN", "before_relaxation": {"source": "a calculated one from the Open Quantum Materials Database", "space_group": "I4/mmm", "cell": {"a": 3.961, "c": 22.221}, "sites": [["Rb", "4e", 0, 0, 0.1923], ["Ba", "2a", 0, 0, 0], ["Os", "4e", 0, 0, 0.406], ["O", "2b", 0, 0, 0.5], ["O", "4e", 0, 0, 0.3215], ["O", "8g", 0, 0.5, 0.0897]]}}, "notes_on_the_results": {"notes": ["Through its 12 O, Ba shares faces with 4 Ba and 8 Os, and corners with 4 Ba. Through its 6 O, Os shares faces with 4 Ba, and corners with 5 Os (Os–O–Os 174 to 180°). That count leaves out Rb.", "Without a U, the gap in r²SCAN of a compound with moments on an open d shell can be several times too narrow."]}, "run_times": {"relaxation_and_ground_state": ["The learned potential PET-MAD, first guess at the structure, which DFT may not use (12 atoms): 13 s on 4 vCPUs (AMD EPYC).", "r²SCAN single point, 7 runs: from 8 s (12 atoms, 144 k-points, light settings) to 25 s (24 atoms, 72 k-points, spin-polarised, light settings) on 4 vCPUs, summing to 91 s.", "r²SCAN single point, 6 runs (spin-polarised): from 8 s (24 atoms, 72 k-points, light settings) to 18 s (12 atoms, 675 k-points) on 16 vCPUs, summing to 72 s.", "r²SCAN relaxation, 2 runs (spin-polarised, 6 steps): 26 s (12 atoms, 256 k-points) and 29 s (24 atoms, 75 k-points) on 16 vCPUs (AMD EPYC).", "r²SCAN single point with band energies, 5 runs (24 atoms, spin-polarised): from 16 s (48 k-points, bands at 12 k-points) to 43 s (128 k-points, bands at 77 k-points) on 16 vCPUs, summing to 2.6 min.", "r²SCAN+SOC single point with band energies, 2 runs (24 atoms, 48 k-points): 26 s (bands at 12 k-points) and 32 s (with a search for the band edges over many further k-points) on 16 vCPUs (AMD EPYC).", "Together these used 98 vCPU-minutes."]}}